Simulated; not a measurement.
{"step": "Mo(C6H6)(CO)3* → Mo(C6H6)(CO)2* + CO*", "covered_by": "H*, 20 in the cell, or 11.4 a nm²", "abbreviations": {"C6H6": "benzene, C6H6"}, "face": "Mo(110)", "about": "Part of a network of reactions for the thermal atomic layer deposition of Mo on itself. The slab was cut from the crystal at rev-vdW-DF2's lattice (a = 3.149 Å), and is 6.7 Å thick, with its lowest 50% of atoms held. In rev-vdW-DF2's tests of this slab with Cl, CO and an adatom, a finer k-mesh than the energies' moved an energy of adsorption by up to 0.03 eV (1.5%), a wider cell (where the site was the same) by 0.02 eV (0.8%), and more held layers by 0.02 eV (0.9%), where the percentages are of those energies' mean size. ", "method": "Plane-wave PAW DFT in our DFT code. rev-vdW-DF2 made the structures and vibrations, from starts that learned potentials proposed, and r²SCAN+rVV10, optB88-vdW and RPBE are single points on those structures. optB88-vdW is close kin to rev-vdW-DF2, so their agreement shows little. RPBE has no dispersion, so it binds large fragments too weakly, to the slab and to each other. A star marks what is adsorbed. Energies are electronic, with no zero-point energy unless they say so. PET-MAD ran with D3 dispersion. The slab is Mo100, with its lowest 50 atoms held, in a cell of 1.75 nm² by 25 Å, with a dipole correction. Its k-mesh is 2×2 shifted for structures and 3×3 for energies, which are extrapolated from a Gaussian smearing of 0.2 eV. Each energy had a search for lower electronic states. rev-vdW-DF2's also tested for a magnet, and the other methods have spin only where it found one. In a bond or a structure the slab's atoms are marked (s) and the layer's (l), and z is from the slab's highest atom under the layer alone. Atoms count as bonded within 1.22 times the sum of their covalent radii plus 0.1 Å, and hollows of different stacking aren't told apart. Wavenumbers are with the slab held still, so by the reduced mass the stretch of a bond to one of its atoms is too low, by up to about half where that atom is much the lighter. The layer is held still too, so the stretch of a heavy atom's bond to one of its light atoms can be several times too low. The layer's copies are spectators, and whatever the equation names is added to them. Every structure has that same count, which stay whole on the slab but are arranged anew, and its energy is taken against the layer alone, as its own search arranged it, which needn't be the lowest way. What is added can squeeze the spectators into the rest of a small cell, which can cost more than on a wide face at this coverage. Only a metal atom that is added, bare or in a complex, may bond to spectators, and not if one of its ligands is their like. Any other bond to one counts as another species, and so as another step. Whether such a layer would form, or last at a process's temperature, isn't tested here. Each reactant and product is at its lowest found, in a cell of its own with the whole layer. But Mo(C6H6)(CO)3* was sought by landing the free molecule, so a lower form may lie behind a barrier. A path may pass through such a form, and the values still count from the given one.", "the_layer_alone_in_rev-vdW-DF2": {"copies_by_their_bonds": {"H to 3 Mo": 20}}, "search": "The learned potential PET-MAD began 18 scans and 40 guesses with the bonds half made, tried tops in 64 further arrangements of the spectators, and refined the lowest. DFT tried 3 of its lowest paths, and a lower one may exist. Moves between sites, of the spectators too, are taken to be faster than the step.", "known_errors": ["Against 15 barriers of small molecules on Ru, Rh, Ir and NiAl, derived from measurements (three are those of functionals that match molecular beams, one of them RPBE), the mean absolute error was 0.41 eV (46% of the mean size) in rev-vdW-DF2, 0.50 (55%) in r²SCAN+rVV10, 0.35 (39%) in optB88-vdW and 0.16 (18%) in RPBE. On average rev-vdW-DF2 put the 7 from the gas 0.56 eV (77%) too low, the 5 splittings on the surface 0.29 eV (31%) too low and the 3 recombinations 0.28 eV (22%) too high. In rev-vdW-DF2, 29 differences between them of over 0.2 eV (0.87 on average) were 58% off, and 86% had the right sign. So rev-vdW-DF2 missed our pass mark (0.2 eV and 25%, with differences under 50% off and 85% right in sign). RPBE met it. Trends between faces are barely tested. No measured case had a halogen, a precursor or a large ligand, or was on Mo or a silicide.", "In all 26 whole reactions that were checked against tabulated enthalpies (of metal halides, carbonyls and RuO₄), all four methods put the way from the gaseous precursor to the film too far uphill, by a mean 1.6 to 1.9 eV a molecule (47% to 57% of the mean size). Their spread doesn't show this error, and how it's shared among the steps is unknown.", "That check is of clean faces. Among spectators only two values were checked, water's binding among O on Ru and CO's barrier to burning among O on Rh (with 0.44 of a layer, against the measured 0.5), and the mean absolute error was 0.18 eV (20% of the mean size) in rev-vdW-DF2, 0.33 (37%) in r²SCAN+rVV10, 0.18 (21%) in optB88-vdW and 0.27 (30%) in RPBE. These are too few for a pass.", "A lower arrangement may exist. A fragment that is no step's reactant has seldom had such a start.", "Of 161 random states and tops on covered faces, a search twice as long from another seed found one lower by over 0.1 eV for 29 (18%), by 1.12 eV at most, and only a higher one for 25. It found one for 1 of the 2 that had none.", "In 14 random cases with no spin in the narrower cells, VASP's r²SCAN+rVV10 gave the saddles' heights over their two ends within 0.008 eV of this program's on average (1.0% of their mean size), and 0.04 eV at worst."], "outcome": "On the lowest proposed path DFT couldn't converge this step's saddle, so the barrier is only an estimate, which may be too high or too low. The top is no stationary point: DFT relaxed it with its reacting coordinates held where PET-MAD's path was highest, and with springs on any other bond within the adsorbate that was about to part. ", "top_above_the_reactants_eV": {"clean": {"rev-vdW-DF2": 0.48, "r²SCAN+rVV10": 0.48, "optB88-vdW": 0.49, "RPBE": 0.55}}, "top_above_the_free_molecule_eV": {"clean": {"rev-vdW-DF2": -4.84, "r²SCAN+rVV10": -5.37, "optB88-vdW": -4.57, "RPBE": -2.12}}, "entrance": "PET-MAD pressed the molecule through the layer onto the slab and lifted it off in several ways, and DFT relaxed only the highest point of the lowest one or two, with the height of its centre held and springs that keep its bonds from stretching far, which can raise it. A point whose layer then moved by over 0.8 Å is passed over, so the easiest way in may be lower. It lay 3.3 Å from the slab, and at -0.46 eV against the free molecule in rev-vdW-DF2. So no clear barrier over the gas was seen, but the potential may hide one further in.", "in_rev-vdW-DF2": {"apart": {"Mo(C6H6)(CO)3*": "Mo to 3 Mo; C to 3 Mo (×3); O to 2 Mo (×2); O to 1 Mo"}, "at_the_top": {"bonds_to_the_slab_Å": {"Mo1–Mo(s)": [2.67, 2.96, 3.1, 3.11], "C14–Mo(s)": [2.2, 2.35, 2.52], "O15–Mo(s)": [2.23], "C16–Mo(s)": [2.02, 2.29, 2.37], "O17–Mo(s)": [2.14, 2.31], "C18–Mo(s)": [2.02, 2.23, 2.33], "O19–Mo(s)": [2.23]}, "own_bonds_Å": {"Mo1–C2": 2.35, "Mo1–C4": 2.3, "C2–C4": 1.42, "Mo1–C6": 2.35, "C4–C6": 1.42, "Mo1–C8": 2.37, "C6–C8": 1.41, "Mo1–C10": 2.35, "C8–C10": 1.43, "Mo1–C12": 2.39, "C2–C12": 1.41, "C10–C12": 1.42, "Mo1–C14": 2.06, "C14–O15": 1.26, "Mo1–C16": 2.18, "C16–O17": 1.36, "Mo1–C18": 2.65, "C18–O19": 1.27}, "bader_charge_e": -2.3, "bader_charges_e": {"Mo1": 1.05, "C2": -0.08, "C4": -0.1, "C6": -0.07, "C8": -0.09, "C10": -0.1, "C12": -0.09, "C14": 0.14, "O15": -1.1, "C16": -0.24, "O17": -1.07, "C18": 0.04, "O19": -1.11}, "work_function_eV": {"the_layer_alone": 4.84, "with_it": 4.13}, "wavenumbers_cm-1": "55i 62 74 83 125 154 157 164 237 255 262 268 295 312 316 326 343 355 380 397 420 428 454 459 496 574 589 594 626 774 852 878 916 954 964 970 992 996 1007 1044 1124 1139 1143 1316 1319 1360 1398 1427 1431 1467 1493 3099 3104 3108 3115 3118 3123", "to_the_nearest_spectators_Å": ["O15–H(l) 2.46", "O17–H(l) 2.53", "O15–H(l) 2.54"]}}, "doubts": ["Some of these results are doubtful; see the notes after them."], "notes_on_the_results": {"doubts": ["On PET-MAD 14 of 112 starts of Mo(C6H6)(CO)3* on the clean face broke up, so it may split as it lands. Its state is only the lowest that stayed whole.", "Another path has a saddle in rev-vdW-DF2, at +0.62 eV from this top."]}, "run_times": ["a search for a fragment's layers with the learned potential PET-MAD (142 atoms): 2,122 s on 16 vCPUs (AMD EPYC).", "anneals by molecular dynamics, and relaxations with a learned potential, and not DFT (120 atoms): 104 s on one shared H100.", "relaxations with a learned potential, and not DFT (120 atoms): 1 s on one shared H100.", "rev-vdW-DF2 relaxation of a slab in our DFT code, 4 runs (120 atoms): 72 to 83 s each on 16 vCPUs (AMD EPYC).", "rev-vdW-DF2 single point on a slab in our DFT code, with a search for lower electronic states, 4 runs (120 to 139 atoms): 46 to 969 s each on 16 vCPUs (AMD EPYC, Intel Xeon).", "a search for a fragment's poses with the learned potential PET-MAD (119 atoms): 2,247 s on 16 vCPUs (AMD EPYC).", "a search for a step's saddles with the learned potential PET-MAD, 2 runs (119 to 139 atoms): 1,753 to 3,671 s each on 16 vCPUs (AMD EPYC).", "a search for a fragment's poses among spectators with the learned potential PET-MAD (139 atoms): 1,148 s on 16 vCPUs (Intel Xeon).", "rev-vdW-DF2 search for a saddle and its ends in our DFT code, with the learned potential PET-MAD choosing the steps (139 atoms): 7,730 s on 16 vCPUs (AMD EPYC).", "r²SCAN+rVV10 single point on a slab in our DFT code, with a search for lower electronic states, 2 runs (120 to 139 atoms): 276 to 380 s each on 16 vCPUs (AMD EPYC).", "optB88-vdW single point on a slab in our DFT code, with a search for lower electronic states, 2 runs (120 to 139 atoms): 72 to 261 s each on 16 vCPUs (AMD EPYC, Intel Xeon).", "RPBE single point on a slab in our DFT code, with a search for lower electronic states, 2 runs (120 to 139 atoms): 81 to 340 s each on 16 vCPUs (AMD EPYC, Intel Xeon).", "rev-vdW-DF2 force constants of an adsorbate by finite differences in our DFT code, 4 runs (139 atoms): 768 to 1,260 s each on 16 vCPUs (AMD EPYC)."]}